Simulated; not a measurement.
{"formula": "CaAu11Al", "space_group": "C2/m", "property": "Mössbauer parameters", "of": {"nucleus": "197Au"}, "method": {"name": "r²SCAN", "program": "dft", "known_error": "Those of linear gold(I) were 11 to 38% too small, and those of square-planar gold(III) up to 1.9 mm/s off, most of all where the measured one is near zero."}, "notes": ["Spin–orbit coupling is left out, which can move the gradients at and beside Au. In our tests it moved some heavy elements' by next to nothing, and Bi's in Bi₂Se₃ by over half.", "Where the asymmetry is near 1, the signs and Vzz's axis say little."], "structure": {"cell": {"a": 5.524, "b": 13.277, "c": 7.076, "beta": 110.07}, "sites": [["Ca", "2a", 0, 0, 0], ["Au", "2c", 0, 0, 0.5], ["Au", "4e", 0.25, 0.25, 0], ["Au", "8j", 0.0842, 0.3949, 0.22], ["Au", "8j", 0.1685, 0.1699, 0.3496], ["Al", "2d", 0, 0.5, 0.5]], "relaxed_in": "r²SCAN", "starting_structure": "a calculated one from the Alexandria database"}, "values": {"sites": {"Au1": {"isomer_shift_mm_per_s": null, "quadrupole_splitting_mm_per_s": 1.44, "Vzz_1e21_V_per_m2": 13.4, "asymmetry": 0.28, "Vzz_axis": "at 54° to its shortest bond (to Al)"}, "Au2": {"isomer_shift_mm_per_s": null, "quadrupole_splitting_mm_per_s": 2.22, "Vzz_1e21_V_per_m2": 18.2, "asymmetry": 0.98}, "Au3": {"isomer_shift_mm_per_s": null, "quadrupole_splitting_mm_per_s": -1.9, "Vzz_1e21_V_per_m2": -17.9, "asymmetry": 0.15, "Vzz_axis": "at 41° to its shortest bond (to Al)"}, "Au4": {"isomer_shift_mm_per_s": null, "quadrupole_splitting_mm_per_s": -1.52, "Vzz_1e21_V_per_m2": -13.3, "asymmetry": 0.71, "Vzz_axis": "at 24° to its shortest bond (to Au)"}}}, "ground_state": {"method": "r²SCAN", "program": "dft", "energy_above_hull_meV_per_atom": 15, "magnetic_order": "none"}, "notes_on_the_results": {"notes": ["The parameters are for atoms at rest. Velocities are for the γ ray of 77.3 keV. The splitting has the sign of eQVzz, for the ground level's tabulated quadrupole moment Q of +547 mb (Stone, IAEA, INDC(NDS)-0833, 2021). A site's number counts its element's sites in the structure's order.", "At Au1 the isomer shift comes out as +0.69 mm/s.", "At Au2 the isomer shift comes out as +0.46 mm/s.", "At Au2 the asymmetry is so near 1 that the quadrupole splitting and Vzz have no sign.", "At Au3 the isomer shift comes out as +1.08 mm/s.", "At Au4 the isomer shift comes out as +0.60 mm/s.", "By Löwdin's projections in the DFT code, Au1's d orbitals hold 9.70 electrons, and dxy + dx²−y² − (dxz + dyz)/2 − dz² is −0.01, with z along the axis of Vzz; Au2's d orbitals hold 9.74 electrons, and dxy + dx²−y² − (dxz + dyz)/2 − dz² is −0.03, with z along the axis of Vzz; Au3's d orbitals hold 9.73 electrons, and dxy + dx²−y² − (dxz + dyz)/2 − dz² is +0.04, with z along the axis of Vzz. These counts move charge from anions to cations, so they compare only between sites with like neighbours, and to about 0.03 electron. A positive imbalance makes Vzz more positive, but uneven p orbitals, which aren't counted, often outweigh it.", "The isomer shift is against a source in Pt, from the density at the nucleus by a straight line that is fitted to the measured shifts of 12 sites. It misses those by nearly a fifth of their range, so the shift isn't given as a value."]}, "run_times": {"this_property": ["r²SCAN single point with electric field gradients (13 atoms, 864 k-points): 41 s on 16 vCPUs (Intel Xeon).", "r²SCAN single point with electric field gradients on a coarser k-mesh as a check (13 atoms, 420 k-points): 99 s on 4 vCPUs (Intel Xeon).", "r²SCAN single point (13 atoms, 420 k-points): 58 s on 16 vCPUs (Intel Xeon).", "Together these used 33 vCPU-minutes."]}}